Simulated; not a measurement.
{"formula": "TlSrMnI5", "space_group": "C2/c", "property": "electric field gradients and quadrupole couplings", "method": {"name": "r²SCAN+U+rVV10 (U = 1.7 eV on Mn)", "program": "dft", "known_error": "In our tests on 74 crystals, none a known magnet or with a U, 83 quadrupole couplings lay typically 10% from the measured ones, but small ones can be far off, and in four salts with nearly degenerate d orbitals Fe's Mössbauer splittings were mostly 1.6 to 3 times too large."}, "notes": ["The gradients are for atoms at rest. Vzz is the tensor's principal value of largest size. A coupling is the size of eQVzz/h, for the isotope's tabulated quadrupole moment Q (Stone, IAEA, INDC(NDS)-0833, 2021). A site's number counts its element's sites in the structure's order.", "Spin–orbit coupling is left out, which can move the gradients at and beside Tl and I. In our tests it moved some heavy elements' by next to nothing, and Bi's in Bi₂Se₃ by over half.", "We haven't compared a gradient at Tl with measurement, so the known error doesn't cover it.", "The gradients are those of the magnetic state, whose order, uneven filling of the orbitals or slight distortion can give a site a gradient or an asymmetry that the structure's symmetry forbids. Where it makes a site's atoms differ, the largest is given. An NQR line leaves out the hyperfine field of that order, which would split it.", "The remaining notes are on the crystal's structure and ground state.", "In our tests on five chlorides and bromides, the gap in r²SCAN with a U was up to 1.5 eV too narrow.", "With spin–orbit coupling a gap in r²SCAN+U+rVV10 is usually too narrow, so it needn't be nearer the real one than the gap without.", "r²SCAN+U+rVV10 can choose the wrong magnetic order, or give one to a crystal that really has none."], "caution": "The crystal's structure or ground state is in some doubt; see the notes after the results.", "structure": {"cell": {"a": 10.195, "b": 13.564, "c": 11.093, "beta": 112.57}, "sites": [["Tl", "4e", 0, 0.3614, 0.25], ["Sr", "4a", 0, 0, 0], ["Mn", "4e", 0, 0.6798, 0.25], ["I", "4e", 0, 0.11, 0.25], ["I", "8f", 0.1429, 0.2092, 0.6373], ["I", "8f", 0.1704, 0.4331, 0.9546]], "relaxed_in": "r²SCAN+U+rVV10 (U = 1.7 eV on Mn)", "starting_structure": "a calculated one from the Alexandria database"}, "values": {"sites": {"Tl": {"Vzz_1e21_V_per_m2": 15.2, "asymmetry": 0.27}, "Sr": {"Vzz_1e21_V_per_m2": -4.27, "asymmetry": 0.31, "isotope": "87Sr", "quadrupole_coupling_size_MHz": 31.5, "highest_NQR_line_MHz": 5.21}, "Mn": {"Vzz_1e21_V_per_m2": -1.16, "asymmetry": 0.46, "isotope": "55Mn", "quadrupole_coupling_size_MHz": 9.26, "highest_NQR_line_MHz": 2.68}, "I1": {"Vzz_1e21_V_per_m2": -12.3, "asymmetry": 0.23, "Vzz_axis": "at 85° to its shortest bond (to Sr)", "isotope": "127I", "quadrupole_coupling_size_MHz": 205, "highest_NQR_line_MHz": 60.8}, "I2": {"Vzz_1e21_V_per_m2": 22.2, "asymmetry": 0.37, "Vzz_axis": "towards a neighbouring Mn", "isotope": "127I", "quadrupole_coupling_size_MHz": 369, "highest_NQR_line_MHz": 108}, "I3": {"Vzz_1e21_V_per_m2": 19.5, "asymmetry": 0.06, "Vzz_axis": "towards a neighbouring Mn", "isotope": "127I", "quadrupole_coupling_size_MHz": 325, "highest_NQR_line_MHz": 97.4}}}, "ground_state": {"method": "r²SCAN+U+rVV10", "program": "dft", "energy_above_hull_meV_per_atom": 77, "magnetic_order": "antiferromagnetic", "kind_of_order_is_decided_in_this_method": false}, "notes_on_the_results": {"notes": ["By Löwdin's projections, I1's p orbital along the axis of Vzz holds 1.86 electrons, and the two across it 1.76 each on average; I2's p orbital along the axis of Vzz holds 1.74 electrons, and the two across it 1.86 each on average; I3's p orbital along the axis of Vzz holds 1.75 electrons, and the two across it 1.85 each on average. These counts move charge from anions to cations, so they compare only between sites with like neighbours, and to about 0.03 electron. In our tests an imbalance of under 0.2 electron followed the gradient poorly.", "The remaining notes are on the crystal's structure and ground state.", "The magnetic order is undecided, since the lowest states are too close to rank with confidence.", "The gap depends on the order: in r²SCAN+U+rVV10 and on the same k-points, another state, with a net moment of 5.0 μB per formula unit, has a gap that is 0.10 eV narrower."]}, "run_times": {"this_property": ["r²SCAN+U+rVV10 single point with electric field gradients (16 atoms, 63 k-points, spin-polarised): 77 s on 16 vCPUs (AMD EPYC).", "r²SCAN+U+rVV10 single point (16 atoms, 63 k-points, spin-polarised): 91 s on 16 vCPUs (AMD EPYC).", "Together these used 45 vCPU-minutes."]}}